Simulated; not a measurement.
{"material": "amorphous SiO₂/largely crystalline HfO₂ with an oxide layer of Sr, at 10.9×10¹⁴ cations/cm²", "family": "thinner and thicker dipole layers between amorphous silica and largely crystalline hafnia", "design": {"dopant": "Sr", "codopant": null, "share": 50, "cations": 12}, "added_cations_1e14_per_cm2": {"Sr": 10.88}, "method": "Learned potentials made this structure. NEP89 quenched the two films, and PET-MAD relaxed them, and then, with every mass set to 25 u, melted the middle of the stack at 5000 K, held it at 3200 K for 4.5 ps, cooled it to 1400 K in 9 ps and then to 100 K, and relaxed it. r²SCAN at 500 eV (PAW, Γ point, dipole correction) then relaxed it for up to 12 steps, towards 0.12 eV/Å. Atoms tagged 0 stayed where the potentials put them, and those tagged 2 moved as one body. The undoped stacks' and crystalline oxides' values were calculated beforehand in the DFT code, with the same PAW files. A threshold shift is the vacuum step of a blank, which is the same stack with a layer of HfO₂, less this stack's. The blank's layer has as many cations as this one. What HSE06 adds to the blank is taken from a blank with eight. No cell was tested for whether bonds still join the silica to the hafnia.", "check_against_measurements": "At this dose the method failed its check. With La, Al and Y, mean shifts from the blank were 0.37 V off, where predicting no shift gives 0.29, though the three came out in the measured order. From the stack with no layer, which wasn't the check's zero, they were 0.20 V off. The measured values were interpolated or scaled from other doses, and the other elements and quantities are unchecked at this one. Measured with Sr alone, in other stacks: the most negative of five caps of unknown dose (Kirsch et al., Applied Physics Letters, 2008), whose shifts were 0.25 to 0.6 V in size (Sivasubramani et al., VLSI Symposium 2007).", "limits": "There is no silicon channel, gate metal or fixed charge, and the layer was put at the interface by hand. The potentials have no explicit long-range electrostatics. PET-MAD's energies favour large dipoles more than r²SCAN's do, so it probably exaggerates differences between layers. The slab's free faces can set its gap. The melt's height is fixed by an assumed volume for each oxide, which the added thickness mostly repeats.", "note": "This is one small glass. Its step scatters from glass to glass by 0.6 to 1.2 V, depending on the layer, so only the mean of many is a prediction. A state's shares are as the DFT code divides it among the atoms, and another division would give other shares.", "zero_of_the_shifts": "The blank only adds HfO₂ to HfO₂, which should shift nothing, yet its vacuum step lies 0.41 ± 0.05 V from that of the stack with no layer, for an unknown cause. So the zero of these shifts is unsure by about that much, and those from the blank were mostly more negative than the measured ones.", "threshold_shift_of_all_cells_V": {"mean": -1.608, "standard_error": 0.092, "cells": 128, "mean_from_the_stack_with_no_layer": -1.198}, "r2SCAN": {"vacuum_step_hafnia_less_silica_eV": -0.709, "slab_gap_eV": 3.631, "highest_filled_state_shares": {"Si": 0.0, "O": 0.92, "Hf": 0.0, "Sr": 0.08}, "lowest_empty_state_shares": {"Si": 0.08, "O": 0.59, "Hf": 0.06, "Sr": 0.26}, "threshold_shift_V": -0.795, "largest_force_left_eV_per_angstrom": 0.035, "dopants": {"Sr": {"effective_coordination_number": 4.83, "oxygen_bond_angstrom": 2.522, "share_of_its_oxygens_on_Si": 0.3, "share_of_its_oxygens_on_Hf": 0.62}}, "Si_O_Si_bridges": 45, "oxygens_on_one_Si": 6, "O_O_bonds": 0}, "structure_from_the_learned_potentials": {"cell_angstrom": [10.5, 10.5, 30.0], "elements": "Si O O Si O O Si O O O O O O O O O O O Si Si O Si O O O O Si Si O O Si O O Si Si O Si O Si Si O O O O Si Si O O O O O O O Si Si O O O Si Si Si O O Si O O O Si O O O Si O O O O Hf O O O O Hf O O O O Hf O O O O O O Hf O Hf O O Hf O O O O Hf Hf Hf Hf Hf O Hf Hf Hf Hf O Hf Hf Hf O Hf O O O O Hf O Hf O O O O O O O O O O Hf O O Hf O Hf O O O O O Sr Sr O O O Sr O O Sr Sr Sr Sr Sr O O Sr Sr O Sr O Sr", "tags": "001001101000110110010000100110111011001001111000011011011100100101110101111211211112112222121222212212221121211121221122111221112212122211222112111111111111111111111111", "positions_angstrom": [[9.808, 4.388, 5.856], [6.827, 3.411, 7.65], [9.83, 6.73, 11.72], [0.954, 9.727, 6.303], [6.502, 7.398, 5.307], [4.63, 6.792, 9.96], [2.907, 4.402, 8.765], [2.878, 5.903, 8.212], [8.313, 7.542, 9.664], [0.759, 0.532, 5.318], [5.803, 4.938, 5.859], [9.678, 7.114, 7.311], [6.908, 6.035, 12.093], [5.296, 0.748, 12.146], [9.866, 4.404, 7.471], [2.981, 8.411, 8.905], [10.288, 0.876, 11.922], [4.779, 7.23, 7.144], [6.358, 0.833, 6.291], [9.112, 0.295, 11.01], [8.28, 4.0, 5.462], [10.03, 7.358, 5.748], [0.396, 3.266, 5.363], [7.738, 0.859, 7.19], [6.462, 4.543, 9.951], [0.888, 8.255, 5.622], [6.811, 3.658, 6.053], [9.616, 7.826, 10.576], [1.701, 9.745, 10.924], [4.859, 0.7, 7.008], [0.242, 3.905, 8.759], [4.461, 8.135, 12.291], [3.954, 5.606, 12.544], [3.263, 0.778, 7.442], [5.842, 3.435, 8.953], [2.681, 3.762, 10.256], [3.914, 7.117, 8.488], [10.159, 9.804, 7.325], [6.246, 1.769, 11.417], [6.037, 6.415, 6.503], [4.265, 3.652, 8.469], [0.624, 4.712, 12.736], [5.957, 2.039, 9.826], [1.635, 3.916, 7.941], [3.888, 6.816, 11.528], [0.844, 1.93, 6.168], [7.196, 6.24, 7.661], [6.655, 10.052, 5.31], [10.175, 5.834, 5.181], [2.221, 1.623, 11.59], [0.07, 5.028, 9.926], [2.39, 1.992, 6.731], [0.377, 8.066, 9.626], [2.111, 2.224, 10.084], [7.415, 8.677, 5.705], [9.129, 9.175, 11.401], [0.519, 2.507, 9.67], [2.938, 1.208, 9.035], [9.21, 0.554, 7.837], [8.287, 7.394, 8.079], [1.358, 0.343, 12.078], [6.299, 2.237, 5.447], [8.869, 8.301, 5.06], [1.902, 8.364, 10.122], [10.222, 1.77, 7.368], [8.739, 4.261, 11.498], [7.724, 0.902, 11.561], [7.136, 4.617, 11.447], [7.6, 8.695, 7.347], [9.089, 0.407, 9.425], [2.43, 9.941, 6.971], [10.174, 5.061, 11.547], [2.8, 0.177, 21.269], [6.219, 8.851, 17.438], [7.21, 0.808, 16.295], [6.231, 8.991, 24.928], [4.416, 1.464, 20.806], [10.171, 7.489, 19.87], [2.733, 8.994, 24.93], [7.846, 8.53, 20.137], [6.162, 0.099, 21.265], [6.788, 4.109, 19.562], [4.869, 4.973, 19.204], [4.477, 6.588, 22.926], [7.606, 0.449, 19.032], [0.971, 4.559, 19.323], [4.476, 2.59, 24.502], [9.729, 6.552, 24.887], [0.979, 9.313, 23.117], [2.729, 3.739, 24.94], [6.338, 5.644, 21.218], [6.227, 1.298, 24.873], [4.808, 8.064, 19.794], [2.73, 10.428, 23.397], [0.972, 1.342, 22.917], [6.231, 10.429, 23.4], [4.475, 1.338, 22.917], [6.072, 2.645, 20.784], [9.73, 10.432, 23.403], [9.731, 8.996, 24.935], [3.018, 3.566, 16.926], [4.48, 9.311, 23.111], [7.98, 1.342, 22.921], [4.481, 7.844, 24.507], [9.785, 9.577, 19.197], [6.258, 9.436, 19.286], [0.977, 2.59, 24.507], [1.113, 6.209, 20.594], [6.224, 3.739, 24.93], [8.352, 1.894, 17.552], [8.315, 6.693, 20.748], [7.838, 1.328, 20.847], [7.982, 7.845, 24.508], [6.773, 3.277, 17.773], [6.228, 5.179, 23.406], [2.728, 5.18, 23.413], [2.886, 4.351, 18.671], [10.096, 0.969, 18.395], [0.98, 7.846, 24.512], [9.727, 1.3, 24.878], [2.797, 5.113, 21.307], [4.489, 0.147, 19.222], [2.584, 7.713, 21.174], [9.729, 5.182, 23.414], [7.983, 6.59, 22.925], [2.955, 9.196, 19.974], [8.524, 2.909, 19.834], [2.698, 6.46, 18.985], [7.98, 4.064, 23.12], [7.983, 9.313, 23.115], [9.783, 5.401, 21.339], [2.73, 6.551, 24.883], [3.185, 2.631, 19.776], [2.725, 1.297, 24.868], [0.978, 4.066, 23.125], [6.232, 6.549, 24.878], [7.657, 9.155, 15.859], [3.154, 10.386, 16.104], [4.475, 4.062, 23.115], [7.978, 2.593, 24.507], [9.727, 3.741, 24.939], [4.313, 6.342, 20.737], [9.563, 0.244, 21.114], [0.975, 6.593, 22.929], [9.487, 2.413, 16.061], [0.962, 6.891, 15.605], [2.309, 7.173, 11.132], [10.449, 8.061, 13.872], [9.693, 6.493, 17.254], [9.274, 9.9, 14.853], [6.549, 3.194, 12.178], [7.865, 5.77, 19.032], [2.414, 5.106, 14.5], [4.19, 6.475, 15.754], [1.367, 9.399, 18.862], [2.708, 7.952, 16.787], [8.356, 1.544, 14.181], [5.933, 6.414, 17.319], [0.652, 2.293, 20.429], [5.798, 6.688, 14.043], [1.586, 10.257, 13.527], [7.791, 7.112, 15.784], [4.092, 10.022, 13.892], [0.745, 0.522, 16.183], [9.2, 8.916, 17.473], [6.526, 8.92, 11.692], [6.48, 9.133, 14.205], [4.555, 1.516, 17.093]]}, "structure_after_r2SCAN": {"cell_angstrom": [10.5, 10.5, 30.0], "elements": "Si O O Si O O Si O O O O O O O O O O O Si Si O Si O O O O Si Si O O Si O O Si Si O Si O Si Si O O O O Si Si O O O O O O O Si Si O O O Si Si Si O O Si O O O Si O O O Si O O O O Hf O O O O Hf O O O O Hf O O O O O O Hf O Hf O O Hf O O O O Hf Hf Hf Hf Hf O Hf Hf Hf Hf O Hf Hf Hf O Hf O O O O Hf O Hf O O O O O O O O O O Hf O O Hf O Hf O O O O O Sr Sr O O O Sr O O Sr Sr Sr Sr Sr O O Sr Sr O Sr O Sr", "tags": "001001101000110110010000100110111011001001111000011011011100100101110101111211211112112222121222212212221121211121221122111221112212122211222112111111111111111111111111", "positions_angstrom": [[9.808, 4.388, 5.856], [6.827, 3.411, 7.65], [9.804, 6.69, 11.701], [0.954, 9.727, 6.303], [6.502, 7.398, 5.307], [4.622, 6.809, 9.947], [2.906, 4.401, 8.754], [2.878, 5.903, 8.212], [8.291, 7.531, 9.662], [0.759, 0.532, 5.318], [5.803, 4.938, 5.859], [9.678, 7.114, 7.311], [6.907, 6.019, 12.048], [5.255, 0.724, 12.062], [9.866, 4.404, 7.471], [2.959, 8.401, 8.869], [10.277, 0.878, 11.892], [4.779, 7.23, 7.144], [6.358, 0.833, 6.291], [9.101, 0.273, 10.999], [8.28, 4.0, 5.462], [10.03, 7.358, 5.748], [0.396, 3.266, 5.363], [7.738, 0.859, 7.19], [6.44, 4.541, 9.933], [0.888, 8.255, 5.622], [6.811, 3.658, 6.053], [9.604, 7.792, 10.566], [1.622, 9.775, 10.786], [4.859, 0.7, 7.008], [0.248, 3.897, 8.749], [4.428, 8.126, 12.253], [3.924, 5.577, 12.469], [3.263, 0.778, 7.442], [5.838, 3.428, 8.943], [2.669, 3.763, 10.24], [3.914, 7.117, 8.488], [10.159, 9.804, 7.325], [6.228, 1.742, 11.373], [6.037, 6.415, 6.503], [4.265, 3.652, 8.469], [0.593, 4.639, 12.698], [5.968, 2.022, 9.78], [1.638, 3.917, 7.924], [3.854, 6.816, 11.499], [0.844, 1.93, 6.168], [7.196, 6.24, 7.661], [6.655, 10.052, 5.31], [10.175, 5.834, 5.181], [2.217, 1.606, 11.567], [0.048, 5.012, 9.908], [2.39, 1.992, 6.731], [0.349, 8.002, 9.588], [2.112, 2.223, 10.07], [7.415, 8.677, 5.705], [9.148, 9.156, 11.376], [0.525, 2.495, 9.646], [2.953, 1.209, 9.029], [9.21, 0.554, 7.837], [8.287, 7.394, 8.079], [1.344, 0.318, 12.006], [6.299, 2.237, 5.447], [8.869, 8.301, 5.06], [1.865, 8.357, 10.069], [10.222, 1.77, 7.368], [8.713, 4.218, 11.463], [7.704, 0.876, 11.524], [7.115, 4.592, 11.424], [7.6, 8.695, 7.347], [9.078, 0.388, 9.415], [2.43, 9.941, 6.971], [10.143, 5.021, 11.524], [2.728, 0.103, 21.03], [6.16, 8.848, 17.198], [7.225, 0.777, 16.089], [6.154, 8.896, 24.685], [4.342, 1.383, 20.572], [10.101, 7.417, 19.672], [2.656, 8.899, 24.687], [7.764, 8.427, 19.894], [6.089, 0.008, 21.023], [6.701, 4.024, 19.336], [4.79, 4.893, 18.962], [4.401, 6.493, 22.682], [7.549, 0.365, 18.806], [0.904, 4.473, 19.089], [4.399, 2.496, 24.259], [9.652, 6.457, 24.644], [0.902, 9.218, 22.873], [2.652, 3.644, 24.696], [6.267, 5.55, 20.975], [6.15, 1.203, 24.629], [4.743, 7.961, 19.512], [2.653, 10.333, 23.153], [0.895, 1.248, 22.674], [6.154, 10.334, 23.156], [4.398, 1.243, 22.673], [6.001, 2.556, 20.556], [9.654, 10.337, 23.159], [9.654, 8.901, 24.691], [2.91, 3.509, 16.664], [4.404, 9.216, 22.868], [7.903, 1.247, 22.677], [4.404, 7.75, 24.263], [9.718, 9.482, 19.012], [6.187, 9.366, 19.064], [0.9, 2.495, 24.264], [1.042, 6.124, 20.368], [6.147, 3.644, 24.686], [8.323, 1.858, 17.397], [8.246, 6.599, 20.521], [7.754, 1.246, 20.618], [7.905, 7.75, 24.264], [6.672, 3.186, 17.556], [6.151, 5.084, 23.162], [2.651, 5.085, 23.169], [2.808, 4.283, 18.419], [10.055, 0.893, 18.225], [0.903, 7.752, 24.268], [9.651, 1.205, 24.634], [2.724, 5.024, 21.068], [4.427, 0.068, 19.004], [2.531, 7.637, 20.941], [9.653, 5.087, 23.17], [7.906, 6.496, 22.681], [2.898, 9.118, 19.744], [8.443, 2.819, 19.581], [2.623, 6.376, 18.773], [7.903, 3.97, 22.876], [7.907, 9.218, 22.871], [9.712, 5.301, 21.093], [2.653, 6.456, 24.64], [3.146, 2.551, 19.494], [2.648, 1.202, 24.624], [0.902, 3.971, 22.881], [6.156, 6.454, 24.634], [7.657, 9.135, 15.682], [3.125, 10.365, 15.988], [4.398, 3.967, 22.871], [7.901, 2.498, 24.263], [9.65, 3.646, 24.696], [4.234, 6.261, 20.5], [9.474, 0.146, 20.889], [0.899, 6.498, 22.686], [9.483, 2.436, 15.953], [0.955, 6.845, 15.484], [2.278, 7.199, 11.11], [10.505, 8.068, 13.772], [9.647, 6.403, 17.045], [9.289, 9.894, 14.698], [6.52, 3.167, 12.139], [7.808, 5.668, 18.809], [2.391, 5.026, 14.45], [4.145, 6.403, 15.652], [1.305, 9.307, 18.654], [2.684, 7.917, 16.65], [8.406, 1.572, 14.056], [5.902, 6.424, 17.192], [0.586, 2.216, 20.214], [5.772, 6.661, 13.972], [1.595, 10.159, 13.414], [7.75, 7.079, 15.615], [4.104, 10.001, 13.826], [0.761, 0.536, 16.076], [9.145, 8.838, 17.287], [6.501, 8.89, 11.62], [6.48, 9.096, 14.032], [4.532, 1.506, 16.93]]}, "run_times": ["melt and quench of 2 cells with the learned potential PET-MAD, 64 runs (168 atoms): 3,206 to 5,577 s each on 4 vCPUs (AMD EPYC, Intel Xeon).", "r²SCAN relaxation, 128 runs (168 atoms): 98 to 1,326 s each on 16 vCPUs (AMD EPYC, Intel Xeon).", "HSE06 single point, 4 runs (168 atoms): 426 to 1,154 s each on 16 vCPUs (AMD EPYC, Intel Xeon)."]}